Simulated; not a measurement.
{"formula": "ThPtAl", "space_group": "P-62m", "property": "Bader charges", "method": {"name": "r²SCAN, with Bader's analysis of the density", "program": "our DFT code", "known_error": "In our tests on over 100 crystals, our DFT code's and VASP's mean charges of an element differed by 0.01 e in the median, and by about 0.3 e at most, in perchlorates, where our DFT code's match a calculation with all the electrons."}, "notes": ["Sites are numbered by element in the order of the structure's list, and are given only where an element's atoms differ by 0.05 e or more.", "A Bader charge is not an oxidation state: in a salt it's usually smaller, and in an alloy it also counts how the atoms share the space.", "Our own script averages the atoms' charges, and gives any maximum of the density on a bond between two like atoms of a non-metal or metalloid to those atoms.", "Electrons between the atoms, as in an electride, count as an atom's unless the density has a maximum there.", "The values leave out spin–orbit coupling."], "caution": "The crystal's structure or ground state is in some doubt; see the notes after the results.", "values": {"mean_charges_e": {"Th": 1.73, "Pt": -2.77, "Al": 1.05}, "charges_of_unlike_sites_e": {"Pt1": -3.58, "Pt2": -2.37}, "mean_basin_volumes_Å3": {"Th": 21.8, "Pt": 30.3, "Al": 12.0}}, "structure": {"cell": {"a": 7.296, "c": 4.172}, "sites": [["Th", "3f", 0.4209, 0, 0], ["Pt", "1a", 0, 0, 0], ["Pt", "2d", "1/3", "2/3", 0.5], ["Al", "3g", 0.7696, 0, 0.5]], "relaxed_in": "r²SCAN", "starting_structure": "a calculated one from the Materials Project"}, "ground_state": {"method": "r²SCAN", "program": "our DFT code", "energy_above_hull_meV_per_atom": 0, "magnetic_order": "none"}, "notes_on_the_results": {"notes": ["The remaining notes are on the crystal's structure and ground state.", "Learned potentials relaxed some other structures of this formula and put them higher, and DFT didn't calculate them, so one may still be lower.", "Spin–orbit coupling takes the ground state's density of states at the Fermi level from 0.33 to 0.26 per eV per atom."]}, "run_times": {"this_property": ["Our DFT code, r²SCAN single point with Bader charges (9 atoms, 588 k-points): 39 s on 4 vCPUs (AMD EPYC)."]}}